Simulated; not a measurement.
{"formula": "ZnGa2O4", "space_group": "Fd-3m", "property": "the elastic constants, and the bulk, shear and Young's moduli", "method": {"name": "small strains, starting from the crystal as relaxed in vdW-DF3-opt2", "program": "VASP 6.6.1", "run_in": "vdW-DF3-opt2", "as_run": ["VASP strained the relaxed crystal, in vdW-DF3-opt2."], "in_general": "The cell is strained slightly along each independent direction, its atoms are relaxed, and the elastic constants are read from the stresses, in the ground state's own method and magnetic order. The moduli are Hill's means for a dense polycrystal at 0 K. They say how a perfect crystal gives at first, and nothing of when it yields or breaks. Our DFT code, VASP or ABINIT gives the forces and stresses, and our own scripts fit the constants to them. Outside our DFT code they also relax the atoms, and they correct VASP's stress for its cutoff."}, "notes": ["VASP strained the relaxed crystal, in vdW-DF3-opt2."], "structure": {"origin_choice": 2, "cell": {"a": 8.392}, "sites": [["Zn", "8a", 0.125, 0.125, 0.125], ["Ga", "16d", 0.5, 0.5, 0.5], ["O", "32e", 0.2614, 0.2614, 0.2614]], "relaxed_in": "vdW-DF3-opt2", "starting_structure": "a calculated one from the Materials Project"}, "values": {"bulk_modulus_in_GPa": 178, "shear_modulus_in_GPa": 80, "Young's_modulus_in_GPa": 209}, "notes_on_the_results": {"notes": ["Elastic constants in GPa (atoms relaxed under strains of about 1%): C₁₁ = 245, C₁₂ = 145, C₄₄ = 109.", "A polycrystal, by Hill's mean: bulk modulus 178 GPa, shear modulus 80.1 GPa, Young's modulus 209 GPa, Poisson's ratio 0.30."]}, "run_times": {"this_calculation": ["The learned potential PET-OMat, finite-difference Hessian to precondition DFT's relaxation, 2 runs (14 atoms): 10 to 11 s each on 4 vCPUs (AMD EPYC).", "VASP, vdW-DF3-opt2 relaxation in a fixed cell for the elastic constants, 2 runs (14 atoms, 5×5×5 k-mesh, 3 steps): 1.9 to 4.3 min each on 16 vCPUs.", "Together these used 1.7 vCPU-hours."]}}